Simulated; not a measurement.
{"formula": "SrY4Pd5", "space_group": "P4/mmm", "property": "optical response and colour of a metal", "method": {"name": "r²SCAN", "program": "dft", "known_error": "In our tests on 21 metals, its reflectance near 633 nm missed the measured one by 4 percentage points in the median, but by 19 to 28 in copper, TiN and AuAl₂, and in an earlier test by 38 in VN."}, "notes": ["The spectrum is that of independent particles, without local fields or spin–orbit coupling. The free electrons' damping isn't calculated, but taken as 0.1 eV. The transitions between bands are smeared by 0.1 eV, and their lifetimes, which would smooth peaks and dips, are left out.", "A reflectance is a flat surface's at normal incidence, and the colour is that of its mirror reflection in daylight. They and ε are means over polarisations. The film is free-standing and has that mean ε, and the sunlight is AM1.5G. The sphere is far smaller than the wavelength, and a value for a range is a mean over photon energy.", "The lowest plasmon is taken as the first energy at which ε₁ rises through zero with an ε₂ under 2, or under 5 if that zero is sharp. The strongest peak of energy loss can lie far higher. Over 8 eV ε₁ often grazes zero, so the plasmon can be many eV wide, and another zero could have counted. Its energy hasn't been tested against measurement."], "values": {"unscreened_plasma_energy_of_free_electrons_eV": 5.08, "least_unscreened_plasma_energy_over_polarisations_eV": 3.96, "polarisation_of_plasmon_and_onset": "across c", "lowest_plasmon_eV": 10.96, "interband_onset_eV": null, "reflectance_percent": {"450 nm": 36, "550 nm": 52, "633 nm": 61, "650 nm": 62}, "permittivity_at_633_nm": {"ε1": -6.8, "ε2": 9.8}, "interband_ε2": {"0.5 eV": 47, "0.75 eV": 13, "1 eV": 9.4, "1.25 eV": 15, "1.5 eV": 16, "2 eV": 9.2, "3 eV": 5.4, "5 eV": 8.8}, "plasmonic_quality_−ε1/ε2_at_633_nm": 0.69, "colour_CIELAB": {"L*": 77, "a*": 3, "b*": 18, "C*": 19}, "sunlight_absorbed_by_an_opaque_piece_percent": 40, "daylight_through_a_10_nm_film_percent": 48, "width_of_hyperbolic_range_eV": 0.0, "absorption_of_a_small_sphere_in_water_um2_per_um3": {"400 to 700 nm": 33, "700 to 1350 nm": 7.6}, "mean_interband_ε2_from_800_to_2500_nm": 16}, "structure": {"cell": {"a": 3.529, "c": 17.862}, "sites": [["Sr", "1a", 0, 0, 0], ["Y", "2g", 0, 0, 0.2077], ["Y", "2g", 0, 0, 0.403], ["Pd", "1d", 0.5, 0.5, 0.5], ["Pd", "2h", 0.5, 0.5, 0.1229], ["Pd", "2h", 0.5, 0.5, 0.3075]], "relaxed_in": "r²SCAN", "starting_structure": "a calculated one from the Alexandria database"}, "ground_state": {"method": "r²SCAN", "program": "dft", "energy_above_hull_meV_per_atom": 26, "magnetic_order": "none"}, "notes_on_the_results": {"notes": ["The free electrons' plasma energy is 5.08 eV (5.6 across c and 4.0 along c). The plasmon is given for light polarised across c, where the crystal conducts best. That polarisation's ε₁ first rises through zero at 2.91 eV, but with an ε₂ of 5.5 that is too damped to count as a plasmon. The lowest zero that is sharp, or has little loss, is the plasmon at 10.96 eV.", "Up to 8 eV, the mean ε₂ of the transitions between bands has local peaks of 17 at 1.4 eV and 8.9 at 5.0 eV. For light polarised across c, the ε₂ of the transitions between bands is already over 1 at 0.3 eV, the lowest energy that is looked at, so no onset is given. A clear window, in which it stays under 1 just above the plasmon, is looked for only where the plasmon lies under 5 eV.", "At 633 nm, depending on the polarisation, it reflects 58% across c and 66% along c, a contrast of 8 points.", "Between 0.5 and 5 eV, a small sphere of it in water absorbs with its most prominent peak at 2.69 eV, where its cross-section for each volume is 40 μm² per μm³ and ε is −0.97 + 5.8i for the polarisation that absorbs most. The sphere's plasmon needs ε₁ near −3.5 and a small ε₂.", "From 2.84 eV to 2.91 eV, ε₁ is negative for one polarisation and positive for another, and that is the widest of several such stretches. But to count as hyperbolic it has to be larger in size than ε₂ in both, and no such range is 0.05 eV wide. Within that stretch it comes nearest at 2.88 eV, where ε is −0.11 + 5.6i across c and 0.15 + 5.9i along c."]}, "run_times": {"this_property": ["r²SCAN single point with independent-particle optics (10 atoms, 288 k-points, 189 bands, k·p interpolation between the k-points): 2.3 min on 4 vCPUs (AMD EPYC)."]}}